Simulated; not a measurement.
{"formula": "SnGe7", "space_group": "P-43m", "property": "lattice thermal conductivity", "of": {"temperature_K": 300}, "method": {"name": "the phonons' Boltzmann equation with three-phonon, four-phonon and isotope scattering but none by electrons, and wave-like tunnelling between branches, on forces from r²SCAN", "program": "The DFT code, phono3py 4.13 and FourPhonon 1.3, with our own scripts for the force constants", "known_error": "In our test of r²SCAN near 300 K on 44 crystals that are bonded in three dimensions, it lay typically 13% above single crystals' measured values and 50% above polycrystals', and one in ten was off by a factor of 2. None of those was a metal or a magnet, or held hydrogen."}, "notes": ["The conductivity is the ordered model's. Scattering by disorder is left out, so the disordered alloy's may be several times lower, above all where it mixes unlike masses.", "The conductivity is a mean over directions, for the perfect lattice as it is at 0 K, whether or not that survives to this temperature.", "The force constants were fitted to the forces in 78 randomly displaced supercells, without the long-range forces of Born charges, which need a gap.", "In r²SCAN the crystal has no gap, or one of under 0.1 eV. Heat that electrons carry, which is most of a good metal's, is left out, and so is their scattering of phonons. In our test, InAs, InSb and black phosphorus, whose calculated gaps are under 0.1 eV, came within 13% of their measured conductivities. Cu, TiC and θ-TaN came within 15% of the lattice's part in published calculations that have that scattering, but W was 4 times as high. Al was about 2 to 3.5 times as high as published even without it. TiN, HfN, TaC and NbC, which were checked for their high values, were 4 to 9 times as high as published lattice parts.", "The strongest bonds set the cubic forces' share, which says little of a loosely held atom.", "The carriers' medians are weighted by the heat that each mode carries, and that of the free path needn't be the product of the other two. These medians follow whichever modes still carry the heat, so more scattering can raise them.", "Branches are counted from the lowest at each wavevector.", "The phonons' mesh has 1,331 wavevectors, and a listed mode's share of the heat is that of all its equivalent wavevectors together. The modes nearest Γ also stand for the longer waves that the mesh misses, so their shares, and those of the lowest frequencies, depend on the mesh.", "The grains' walls are taken to scatter every phonon.", "The heat capacity and the diffusivity too are the vibrations' alone.", "The supercells' electrons are smeared by 0.2 eV, which weakens any anomaly that comes from the Fermi surface.", "Wavevectors q are in the reciprocal axes of the conventional cell.", "The values leave out spin–orbit coupling.", "The remaining notes are on the crystal's structure and ground state.", "r²SCAN puts grey tin, the reference for Sn, about 0.1 eV per atom too far below white tin, the metal (against the real difference in Mehl et al., arXiv:2010.07168). So a metal's formation energy can be about 0.1 eV too high for each Sn atom, as our fit to measured intermetallics also finds, with a wide scatter. That changes its energy above the hull only where elemental Sn is a competing phase."], "caution": "The crystal's structure or ground state is in some doubt; see the notes after the results.", "structure": {"cell": {"a": 5.795}, "sites": [["Sn", "1a", 0, 0, 0], ["Ge", "3c", 0, 0.5, 0.5], ["Ge", "4e", 0.2584, 0.2584, 0.2584]], "relaxed_in": "r²SCAN", "starting_structure": "an ordered model of a disordered alloy, made by putting other elements into a structure from the Materials Project or the Crystallography Open Database and relaxing it with the learned potential PET-OMat"}, "values": {"conductivity_W_per_m_K": 36, "isotopically_pure_conductivity_W_per_m_K": 39, "conductivity_in_100_nm_grains_W_per_m_K": 12, "lattice_thermal_diffusivity_mm2_per_s": 22, "isochoric_heat_capacity_MJ_per_m3_K": 1.59, "heat_carriers": {"median_free_path_nm": 310, "median_speed_km_per_s": 2.6, "median_lifetime_ps": 110, "percent_of_heat_capacity_that_carries_half_the_heat": 0.96}, "frequency_below_which_heat_is_carried_cm-1": {"50%": 46, "90%": 120}, "percent_of_heat_by_frequency_cm-1": {"0 to 20": 13, "20 to 40": 31, "40 to 60": 21, "60 to 80": 14, "80 to 100": 7, "100 to 120": 5, "120 to 140": 4, "140 to 160": 2, "over 160": 4}, "percent_of_heat_by_branch": {"1": 30, "2": 22, "3": 22, "4": 1, "5": 2, "6": 3, "7 to 24": 20}, "modes_that_carry_the_most_heat": [{"branch": 3, "at": "q = (1/11, 0, 0)", "equivalent_wavevectors": 6, "frequency_cm-1": 24, "speed_km_per_s": 4.5, "lifetime_ps": 770, "percent_of_heat": 8.0}, {"branch": 1, "at": "q = (1/11, 1/11, 0)", "equivalent_wavevectors": 12, "frequency_cm-1": 18, "speed_km_per_s": 2.4, "lifetime_ps": 1400, "percent_of_heat": 6.7}, {"branch": 3, "at": "q = (1/11, 1/11, 0)", "equivalent_wavevectors": 12, "frequency_cm-1": 36, "speed_km_per_s": 4.7, "lifetime_ps": 220, "percent_of_heat": 4.2}, {"branch": 1, "at": "q = (2/11, 1/11, 0)", "equivalent_wavevectors": 24, "frequency_cm-1": 31, "speed_km_per_s": 2.7, "lifetime_ps": 340, "percent_of_heat": 3.4}, {"branch": 2, "at": "q = (1/11, 1/11, 0)", "equivalent_wavevectors": 12, "frequency_cm-1": 23, "speed_km_per_s": 3.1, "lifetime_ps": 370, "percent_of_heat": 3.1}, {"branch": 2, "at": "q = (1/11, 0, 0)", "equivalent_wavevectors": 6, "frequency_cm-1": 16, "speed_km_per_s": 3.1, "lifetime_ps": 610, "percent_of_heat": 2.9}, {"branch": 1, "at": "q = (1/11, 0, 0)", "equivalent_wavevectors": 6, "frequency_cm-1": 16, "speed_km_per_s": 3.1, "lifetime_ps": 610, "percent_of_heat": 2.9}, {"branch": 1, "at": "q = (2/11, 1/11, 1/11)", "equivalent_wavevectors": 24, "frequency_cm-1": 33, "speed_km_per_s": 2.6, "lifetime_ps": 300, "percent_of_heat": 2.6}], "heat_capacity_weighted_anharmonic_linewidth_percent_of_frequency": 0.47, "cubic_forces_at_classical_thermal_displacements_percent_of_harmonic": 15, "four_phonon_percent_of_heat_carrying_phonons_scattering": 8, "tunnelling_percent_of_conductivity": 0}, "measured": ["Measured on Ge0.875Sn0.125 (alloy, Fd-3m): thermal conductivity 5.2 W/(m K) (film, 700 nm, 295 K, Raman thermometry)."], "ground_state": {"method": "r²SCAN", "program": "dft", "energy_above_hull_meV_per_atom": 35, "magnetic_order": "none"}, "notes_on_the_results": {"notes": ["The conductivity would be 9% higher without four-phonon scattering, and 2% lower in the relaxation-time approximation.", "Our own correction for the longest sound waves, which phono3py's mesh samples poorly, gives 12% of the conductivity.", "A separate calculation of its harmonic spectrum, by frozen waves, found no imaginary mode at its own wavevectors.", "The remaining notes are on the crystal's structure and ground state.", "The ground state's bands, in r²SCAN, touch or overlap only slightly, and that functional can close a real gap."]}, "run_times": {"this_property": ["Drawing of randomly displaced supercells: 1 s on 4 vCPUs (Intel Xeon).", "r²SCAN single point, 82 runs: from 11 s (24 atoms, 3×3×3 k-mesh) to 46 s (40 atoms, 72 k-points) on 16 vCPUs, summing to 32 min.", "phono3py and FourPhonon, phonon Boltzmann transport with three-phonon scattering and randomly sampled four-phonon processes, after a fit of force constants to given forces (8 atoms, 1,331 three-phonon q-points): 60 s on 16 vCPUs (Intel Xeon).", "Together these used 8.8 vCPU-hours."]}}